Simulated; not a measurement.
{"step": "In–H + H on an anion → bare In + H₂, in a cell of charge +1", "site": "a dangling bond on In, backed by two P and one O", "place": "0.5 Å into the InP from interface 1, the upper cation-terminated (001) face of InP under Al₂O₃", "stack": "Al₂O₃ on In-terminated InP(001)", "series": ["H that takes the H off one passivated site (at H114, a dangling bond on In, backed by two P and one O) in a stack of Al₂O₃ on In-terminated InP(001), by that H", "the step X–H + H on an anion → bare X + H₂, in a cell of charge +1 (X is the site's own atom), at the dangling bonds in a stack of Al₂O₃ on In-terminated InP(001)"], "model": "The clean cell has 262 atoms and is 11.8 × 11.8 Å in the plane. It repeats 19 Å of InP and 13 Å of amorphous Al₂O₃, with no vacuum. The cell is a periodic stack of 19 Å of InP(001), at its own r²SCAN lattice in the plane, and 13 Å of amorphous Al₂O₃, of about 3.2 g/cm³. The channel's two faces have 34 In–O and 2 In–H bonds. The film has just enough oxygen to close every shell. The learned potentials NEP89 and PET-MAD melted the film and cooled it over about 140 ps, with restraints that kept the faces' chosen bonds, the layers and a small dipole, and kept it from crystallising. It was chosen from several such quenches for a clean gap and a weak field in the channel, in r²SCAN, as Al₂O₃ on cation-terminated In₀.₅Ga₀.₅As(001), whose elements were then changed. r²SCAN made and undid 12 defects in it, to let it settle, and relaxed its atoms and its period. A real interface has many local structures, and this is only one model. The disorder of so small a cell leaves a built-in field of about 0.5 V/nm in the film, in HSE06, which shifts its levels with depth.", "method": "Plane-wave PAW DFT in our DFT code, with waves that fade out about a cutoff of 510 eV and end at 561, the one k-point (¼, ¼, ¼) and 0.01 eV of Gaussian smearing. A model of springs sketched routes for this step, with its possible partners and the sides from which they meet. A learned potential followed those, and proposed 4 routes. The meta-GGA r²SCAN took a single point at each one's top, and relaxed the ends of the lowest 3, with all atoms free in a fixed lattice. It ran a climbing-image nudged elastic band of five inner images on 2 of them, and the one with about the lowest top is given, with a preference for the named bonds and for low ends. The screened hybrid HSE06 then relaxed that route's ends and band again. The values in the double range-separated hybrid HISS are single points on HSE06's structures. A charge's periodic images are removed by this study's own solution of Komsa and Pasquarello's model for layered dielectrics. A band edge is the bulk's in the same functional, lined up by the potential in its layer. Every functional's start, top and end were solved with a search for lower electronic states. This is one step at one site of one model, and another mechanism can be lower. The energies have no vibrations, tunnelling or temperature.", "known_errors": "Against 10 measured activation energies of H₂'s reaction with dangling bonds and of the H's loss, with zero-point terms, HSE06 was 0.35 eV off on average (16% of their size). That missed our marks, but beat predicting no change between like cases. The others' mean misses were: HISS 0.36 eV (17%), r²SCAN 0.39 eV (18%). At the Si and Ge of a channel, its barriers counted from H₂ in the gas were on average 0.33 eV too low (21%), and its energies to free an H atom 0.48 eV too high (18%). Some of the measured barriers count from H₂ dissolved in the oxide, which could move that first error by 0.1 eV (6%) either way. Those are all in Si, SiGe, SiC or SiO₂, and no other material's, passivant's or step's energy was checked. This stack's HSE06 barrier for electrons from the valence edge of InP into amorphous Al₂O₃, as a mean over its interfaces, is 0.16 eV (4%) over the median of 2 laboratories' measurements, which span 0.6 eV. In 162 cases drawn at random, a wider search from another seed found a top over 0.1 eV lower in r²SCAN for 11, by up to 1.05 eV (65% of its barrier). In 124 cases, VASP's r²SCAN barrier on the same structures differed by 0.01 eV on average (0.9%). A site alone was relaxed once from the clean stack's structure, with no search for lower forms. ", "notes": ["In HSE06 and r²SCAN the program warned that an end may lie above its minimum, which would make the barrier from it too low.", "In HSE06, HISS and r²SCAN the top has spin or a change of bonds elsewhere in the stack. Its energy then depends on this thin cell, so no barrier or reaction energy uses it.", "In r²SCAN the end has spin or a change of bonds elsewhere in the stack. Its energy then depends on this thin cell, so no barrier or reaction energy uses it."], "conventions": "The reaction energy is the end's less the start's. Each is this route's own local minimum, with the reactants or the products side by side, and their lowest form can lie well under it. Atoms keep their numbers in the clean stack, but for added ones and the site's own H, which follow those, and z runs across the layers. Each near atom is given in one periodic image, so a bond may cross the cell's edge. An IAO charge is an atom's charge in our DFT code's intrinsic atomic orbitals. This thin cell's gap is wider than the bulk's, so it can hold a carrier on atoms that it would leave in a thick layer.", "bonds_in_HSE06": {"broken": ["P94–In97", "P96–In99", "In99–O184", "In102–H263", "O112–Al143", "O182–H264"], "formed": ["In97–O112", "In99–O137", "Al130–O182", "Al143–O184", "H263–H264"]}, "reaction_energy_eV": {"HSE06": 0.27, "HISS": 0.36}, "eV over the neutral dangling bond alone, H₂ in the gas and a hole at the valence edge of InP": {"start": {"HSE06": -1.74, "HISS": -2.1, "r²SCAN": -1.3}, "end": {"HSE06": -1.48, "HISS": -1.74}}, "agreement_of_the_functionals": {"all_give_the_reaction_energy_one_sign": true}, "paths": {"HSE06": {"distance_along_it_angstrom": [0.0, 0.95, 2.16, 3.01, 4.08, 5.05, 5.61], "uncorrected_energy_eV": [0.0, -0.01, 0.07, 0.57, 0.29, 0.25, 0.25], "lengths_angstrom": {"P94–In97": [2.6, 2.61, 3.17, 3.36, 3.39, 3.39, 3.39], "P96–In99": [2.84, 3.45, 3.6, 3.69, 3.74, 3.74, 3.74], "In97–O112": [3.39, 3.3, 2.33, 2.22, 2.21, 2.21, 2.21], "In99–O137": [2.97, 2.26, 2.22, 2.2, 2.18, 2.18, 2.18], "In99–O184": [2.4, 2.8, 3.13, 3.21, 3.22, 3.23, 3.22], "In102–H263": [1.76, 1.76, 1.77, 1.99, 2.55, 3.12, 3.45], "O112–Al143": [1.84, 1.9, 2.61, 2.84, 2.86, 2.86, 2.86], "Al130–O182": [2.82, 2.8, 2.77, 2.39, 2.0, 1.99, 1.99], "Al143–O184": [2.65, 2.37, 1.85, 1.8, 1.8, 1.8, 1.8], "O182–H264": [0.98, 0.98, 0.99, 1.43, 2.23, 2.65, 2.83], "H263–H264": [1.6, 1.56, 1.53, 0.89, 0.76, 0.75, 0.75]}}, "r²SCAN": {"distance_along_it_angstrom": [0.0, 0.89, 2.04, 2.82, 3.76, 4.8, 5.7], "uncorrected_energy_eV": [0.0, 0.01, 0.04, 0.42, 0.16, 0.11, 0.1], "lengths_angstrom": {"P94–In97": [2.61, 2.64, 3.15, 3.28, 3.32, 3.32, 3.31], "P96–In99": [2.82, 3.36, 3.54, 3.64, 3.68, 3.67, 3.67], "In97–O112": [3.3, 3.16, 2.32, 2.24, 2.22, 2.22, 2.22], "In99–O137": [2.95, 2.29, 2.24, 2.21, 2.2, 2.2, 2.2], "In99–O184": [2.4, 2.76, 3.13, 3.21, 3.22, 3.22, 3.22], "In102–H263": [1.76, 1.76, 1.77, 1.98, 2.47, 3.08, 3.64], "O112–Al143": [1.84, 1.9, 2.57, 2.78, 2.8, 2.81, 2.8], "Al130–O182": [2.78, 2.75, 2.71, 2.31, 2.01, 1.99, 1.99], "Al143–O184": [2.65, 2.37, 1.85, 1.81, 1.81, 1.81, 1.81], "O182–H264": [0.98, 0.99, 0.99, 1.41, 2.14, 2.57, 2.85], "H263–H264": [1.59, 1.55, 1.5, 0.9, 0.76, 0.75, 0.75]}}}, "hydrogen's_vibrations_in_r²SCAN": {"moving_atoms_with_all_others_held": ["H263", "H264"], "harmonic_modes_per_cm": {"start": [449, 540, 741, 1113, 1638, 3257], "top": ["292i", 373, 928, 1173, 1351, 2192], "end": [116, 172, 239, 262, 294, 4344]}, "zero_point_energy_to_add_eV": {"barrier": {"H": -0.107, "D": -0.076}, "reverse_barrier": {"H": 0.037, "D": 0.026}, "reaction_energy": {"H": -0.143, "D": -0.101}}}, "electrons_in_HSE06": {"gap of InP, eV": 1.32, "start": {"iao_charges": {"H263": -0.2, "H264": 0.38, "In102": 0.59, "O182": -0.77}}, "top": {"iao_charges": {"H263": -0.13, "H264": 0.2, "In102": 0.69, "O182": -0.85}}, "end": {"iao_charges": {"H263": 0.01, "H264": 0.01, "In102": 0.75, "O182": -0.89}}}, "ends_in_HSE06": {"start": [{"atom": "H263", "bonds_angstrom": {"In102": 1.758}}, {"atom": "H264", "bonds_angstrom": {"O182": 0.979}}, {"atom": "In102", "bonds_angstrom": {"H263": 1.758, "O108": 2.159, "P94": 2.535, "P93": 2.583}, "bond_angles_degrees": [101.0, 103.6, 103.7, 109.6, 119.8, 119.9]}, {"atom": "O182", "bonds_angstrom": {"H264": 0.979, "Al147": 1.813, "Al241": 1.952}, "bond_angles_degrees": [104.2, 104.4, 128.1]}], "end": [{"atom": "H263", "bonds_angstrom": {"H264": 0.747}}, {"atom": "H264", "bonds_angstrom": {"H263": 0.747}}, {"atom": "In102", "bonds_angstrom": {"O108": 2.081, "P94": 2.462, "P93": 2.549}, "bond_angles_degrees": [108.9, 123.4, 123.6]}, {"atom": "O182", "bonds_angstrom": {"Al147": 1.789, "Al241": 1.891, "Al130": 1.993}, "bond_angles_degrees": [93.6, 118.3, 141.8]}]}, "near_atoms_in_HSE06_angstrom": {"start": {"H264": [-0.17, -0.02, 0.56], "H263": [0.4, 0.39, -0.88], "O182": [-0.14, -0.6, 1.35], "Al147": [1.53, -0.41, 2.01], "In102": [-0.18, -0.69, -2.14], "Al241": [-1.02, -2.24, 0.74], "O108": [-1.22, -2.24, -1.05], "O231": [2.56, -1.22, 0.84], "O167": [-2.66, -1.29, 0.98], "Al130": [-2.75, 0.15, 2.12], "O155": [2.01, 1.26, 2.22], "O256": [0.57, -3.21, 1.12], "O229": [-2.11, 1.8, 2.36], "O115": [-2.95, 2.21, -0.27], "O111": [3.54, 0.93, -0.3], "P93": [-1.51, 0.96, -3.62], "O203": [2.08, -1.36, 3.32], "Al188": [2.48, -2.91, 1.56], "O139": [-2.48, -0.97, 3.43], "O149": [-1.66, -3.46, 1.93], "P94": [1.48, -1.97, -3.56], "O131": [-0.04, 1.55, 4.23], "O184": [2.8, 3.31, 0.41], "O164": [-0.11, -2.49, 3.93], "Al233": [0.02, -3.93, 2.8], "In99": [3.45, 2.52, -1.76], "P96": [1.61, 3.81, -3.49], "In97": [3.21, -3.2, -2.06], "Al143": [4.22, 5.38, -0.46], "O137": [-5.66, 2.35, -0.54], "O112": [5.6, -5.3, -0.9]}, "top, those over 0.1 Å from the start": {"H264": [0.0, 0.0, 0.0], "H263": [0.24, 0.33, -0.79], "O182": [-0.26, -0.54, 1.3], "Al147": [1.41, -0.39, 1.94], "In102": [-0.21, -0.86, -2.32], "Al130": [-2.46, 0.11, 1.98], "Al188": [2.46, -2.86, 1.64], "P94": [1.61, -2.14, -3.45], "O184": [2.9, 3.44, 0.66], "In99": [4.42, 2.09, -1.83], "In97": [3.92, -3.7, -1.58], "Al143": [3.74, 4.71, -0.3], "O112": [5.59, -5.06, -1.0]}, "end, those over 0.1 Å from the start": {"H264": [0.22, 1.59, -0.34], "H263": [0.61, 1.94, -0.88], "O182": [-0.38, -0.53, 1.43], "Al147": [1.33, -0.37, 1.93], "In102": [-0.27, -0.99, -2.47], "O231": [2.47, -1.16, 0.8], "O167": [-2.66, -1.42, 0.92], "Al130": [-2.22, 0.05, 1.94], "O203": [2.04, -1.33, 3.23], "Al188": [2.44, -2.82, 1.67], "P94": [1.63, -2.18, -3.48], "O184": [2.89, 3.43, 0.67], "In99": [4.45, 2.08, -1.81], "In97": [3.94, -3.72, -1.54], "Al143": [3.74, 4.7, -0.29], "O112": [5.6, -5.07, -0.99]}}, "other_routes_in_r²SCAN": ["Its top lies 0.18 eV over the given one's."], "run_times": ["r²SCAN relaxation in our DFT code (262 atoms): 101 s on 16 vCPUs (AMD EPYC).", "r²SCAN single point with a search for lower states in our DFT code, 5 runs (261 to 263 atoms): 168 to 513 s each on 16 vCPUs (AMD EPYC, Intel Xeon).", "sketches of the reaction's routes from a model of springs: 8 s on 2 vCPUs (AMD EPYC).", "searches for saddles and their ends with a learned potential, and not DFT (263 atoms): 69 s on one shared H100.", "r²SCAN single point in our DFT code, 4 runs (263 atoms): 60 to 192 s each on 16 vCPUs (AMD EPYC, Intel Xeon).", "r²SCAN relaxation of a reaction's end in our DFT code, 7 runs (261 to 263 atoms): 133 to 713 s each on 16 vCPUs (AMD EPYC, AMD EPYC 9755, Intel Xeon).", "r²SCAN elastic band in our DFT code, 2 runs (263 atoms): 951 to 1,331 s each on 32 vCPUs (Intel Xeon).", "HSE06 relaxation in our DFT code (262 atoms): 233 s on 32 vCPUs (AMD EPYC).", "HSE06 single point with a search for lower states in our DFT code (262 atoms): 54 s on one H200.", "HSE06 relaxation of a reaction's end in our DFT code (263 atoms): 346 s on 32 vCPUs (Intel Xeon).", "HSE06 relaxation of a reaction's end in our DFT code, 2 runs (261 to 263 atoms): 25 to 27 s each on one H100.", "HSE06 elastic band in our DFT code (263 atoms): 129 s on one H100.", "HSE06 single point with a search for lower states in our DFT code, 4 runs (261 to 263 atoms): 45 to 84 s each on one H100.", "HISS single point with a search for lower states in our DFT code, 4 runs (261 to 263 atoms): 60 to 115 s each on one H100.", "HISS single point with a search for lower states in our DFT code (262 atoms): 61 s on one H200.", "r²SCAN displacements of hydrogen in our DFT code, 3 runs (263 atoms): 1,128 to 1,343 s each on 16 vCPUs (Intel Xeon)."]}